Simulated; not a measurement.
{"formula": "LiInWF6", "space_group": "C2/c", "property": "band gap", "method": {"name": "HSE06, without phonons or spin–orbit coupling", "program": "dft", "known_error": "In our one test on a magnet of a 4d or 5d metal HSE06's gap was about 2 eV wider than the measured one, and in 44 magnetic insulators of 3d metals it missed by 0.7 eV on average."}, "notes": ["Spin–orbit coupling, which is left out, may change this gap.", "An atomic sphere holds only a third to three quarters of a 4d or 5d ion's spin.", "Coordinates of k are in the reciprocal axes of the conventional cell.", "The remaining notes are on the crystal's structure and ground state.", "The gap in r²SCAN+U may be too narrow, but a U on Mo or W can also open a gap in a crystal that is really a metal.", "The magnetic orders were compared without spin–orbit coupling, which is strong on W, and can change which is lowest.", "r²SCAN+U can choose the wrong magnetic order, or give one to a crystal that really has none.", "With a U, an order of the d orbitals can distort a crystal far more than it really does."], "caution": "The crystal's structure or ground state is in some doubt; see the notes after the results.", "values": {"band_gap_eV": 2.1, "gap_type": "direct", "valence_top_at": "zone-boundary point k = (0, 1, 0)", "conduction_bottom_at": "zone-boundary point k = (0, 1, 0)", "least_direct_gap_eV": 2.1, "band_gap_with_spin_orbit_eV": null, "sizes_of_the_largest_moments_within_atomic_spheres_μB": {"W": 0.92}}, "structure": {"cell": {"a": 5.473, "b": 9.058, "c": 11.945, "beta": 90.77}, "sites": [["Li", "4e", 0, 0.3139, 0.25], ["In", "4a", 0, 0, 0], ["W", "4e", 0, 0.6567, 0.25], ["F", "8f", 0.1359, 0.49, 0.3374], ["F", "8f", 0.184, 0.204, 0.843], ["F", "8f", 0.1883, 0.1681, 0.3387]], "relaxed_in": "r²SCAN+U (U = 3 eV on W)", "starting_structure": "a calculated one from the Alexandria database"}, "ground_state": {"method": "r²SCAN+U", "program": "dft", "energy_above_hull_meV_per_atom": 121, "band_gap_eV": 2.26, "band_gap_with_spin_orbit_eV": 2.27, "magnetic_order": "ferromagnetic", "kind_of_order_is_decided_in_this_method": false}, "notes_on_the_results": {"notes": ["Both edges belong to the majority spin.", "The valence bands are as high at the zone-boundary point k = (0.5, 0.5, 0), to within 0.01 eV.", "HSE06 with spin–orbit coupling isn't set up here for magnets. The change that the coupling makes in r²SCAN+U would leave a gap of 2.10 eV, but what it does to this partly filled shell there needn't hold in HSE06.", "The remaining notes are on the crystal's structure and ground state.", "The crystal's relaxation began in space group P-31c with 18 atoms in the primitive cell, and didn't keep that symmetry.", "The lowest calculated mixture of competing phases rests on the fitted energy of W, with which that metal's compounds are usually off by 0.1 eV for each of its atoms, and seldom by over 0.3. Alloys and other metal-rich compounds of W are left out in r²SCAN+U, and one of them might lower the mixture.", "The magnetic order is undecided, since the lowest states are too close to rank with confidence.", "The gap depends on the order: in r²SCAN+U and on the same k-points, another state, with opposed spins and no net moment, has a gap that is 0.16 eV wider."]}, "run_times": {"this_property": ["HSE06 single point with band energies, 2 runs (18 atoms, 30 k-points, bands at 5 k-points, spin-polarised): 32 to 71 s each on 16 vCPUs.", "PBEsol+U single point, 2 runs (18 atoms, 12 k-points, spin-polarised): 11 s each on 4 vCPUs (Intel Xeon).", "PBEsol+U search for the lowest filling of the orbitals (18 atoms, 12 k-points, spin-polarised, light settings): 2.9 min on 4 vCPUs (Intel Xeon).", "Together these used 40 vCPU-minutes."]}}